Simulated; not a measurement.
{"formula": "Sr2GeTe2S2", "space_group": "P2_1/m", "property": "lattice thermal conductivity", "of": {"temperature_K": 600}, "method": {"name": "the phonons' Boltzmann equation with three-phonon, four-phonon and isotope scattering, and wave-like tunnelling between branches, on forces from r²SCAN+rVV10", "program": "The DFT code, phono3py 4.13 and FourPhonon 1.3, with our own scripts for the force constants", "known_error": "In our tests near 300 K, some in PBEsol, crystals that were too anharmonic for this method or had imaginary modes came out at 0.3 to 4 times the measured value."}, "notes": ["The crystal is taken as perfectly ordered, and any mixing of its elements on one kind of site, as in a solid solution, would usually lower the conductivity, and greatly if their masses differ widely.", "An element's sites are numbered in the order in which the structure lists them.", "Wavevectors q are in the reciprocal axes of the conventional cell.", "The values leave out spin–orbit coupling.", "The remaining notes are on the crystal's structure and ground state.", "Without spin–orbit coupling, a narrow gap in r²SCAN+rVV10 of a compound of Sb, Te, Hg or Tl can be too wide as well as too narrow."], "caution": "Some of these results are doubtful; see the notes after them.", "structure": {"cell": {"a": 7.213, "b": 6.843, "c": 8.517, "beta": 106.97}, "sites": [["Sr", "2e", 0.2187, 0.25, 0.0581], ["Sr", "2e", 0.19, 0.25, 0.5451], ["Ge", "2e", 0.7713, 0.25, 0.1885], ["Te", "2e", 0.6071, 0.25, 0.417], ["Te", "2e", 0.5932, 0.25, 0.882], ["S", "4f", 0.0176, 0.5025, 0.7599]], "relaxed_in": "r²SCAN+rVV10", "starting_structure": "a guess, made by putting other elements into a known structure and scaling its cell"}, "values": {"conductivity_W_per_m_K": null}, "ground_state": {"method": "r²SCAN+rVV10", "program": "dft", "energy_above_hull_meV_per_atom": 17, "magnetic_order": "none"}, "notes_on_the_results": {"notes": ["The conductivity isn't settled, since at 600 K the calculated widths of its phonons are on average 12.4% of their frequencies, and we trust this perturbation theory only up to 8%. The fitted force constants give no imaginary phonon.", "The solution itself came to 0.39 W/(m K), as a mean over directions. That and the figures below may be far off, and count as no values. In our tests, crystals that were too anharmonic mostly came out at 0.4 to 0.9 times their measured conductivities, but CuI at 4 times. The force constants were fitted to the forces in 100 randomly displaced supercells, with Born charges found by perturbation theory with r²SCAN.", "By direction, the solution came to 0.37 W/(m K) along a, 0.37 along b and 0.45 along c.", "The heat capacity is 1.42 MJ/(m³ K). In displacements as large as classical thermal motion's, the cubic forces are 28% of the harmonic ones. The strongest bonds set that figure, which says little of a loosely held atom. Over all the modes, most of which carry little heat, the phonons' widths are on average 12.4% of their frequencies. Four-phonon collisions make 26% of the scattering of those that carry the heat.", "Half of the heat is carried by phonons below 27 cm⁻¹, and nine tenths below 123, in a spectrum that reaches 395 and whose widest gap runs from 280 to 365. Half is carried by free paths of over 5.0 nm, in modes that hold 0.56% of the heat capacity. Half is carried by phonons that are faster than 1.8 km/s, and half by those that live longer than 2.3 ps. These medians follow whichever modes still carry the heat, so more scattering can raise them.", "By frequency, in steps of 20 cm⁻¹ from zero, the shares of the heat are 33, 27, 14, 6, 4, 4, 4, 0, 1 and 1%, with 5% above 200. By branch, counted from the lowest at each wavevector, the first 6 carry 23, 22, 16, 2, 3 and 4%, and the other 36 together 30%.", "These are the 8 modes with the largest shares of the heat on this mesh of 567 wavevectors, each with its number of equivalent wavevectors, its frequency, speed and lifetime, and their joint share: branch 3 at q = (0, 0, 1/7), ×2, 22 cm⁻¹, 3.7 km/s, 8.9 ps, 3.7%; branch 1 at q = (1/9, 0, −1/7), ×2, 12 cm⁻¹, 2.1 km/s, 28 ps, 3.7%; branch 3 at q = (1/9, 0, 0), ×2, 18 cm⁻¹, 3.3 km/s, 11 ps, 3.4%; branch 2 at q = (0, 0, 1/7), ×2, 13 cm⁻¹, 2.6 km/s, 15 ps, 3.1%; branch 3 at q = (1/9, 0, −1/7), ×2, 26 cm⁻¹, 3.6 km/s, 7.0 ps, 2.8%; branch 1 at q = (1/9, 0, 1/7), ×2, 15 cm⁻¹, 1.8 km/s, 28 ps, 2.0%; branch 1 at q = (0, 1/9, 1/7), ×4, 16 cm⁻¹, 2.1 km/s, 7.8 ps, 1.8%; branch 2 at q = (0, 1/9, 0), ×2, 11 cm⁻¹, 2.1 km/s, 13 ps, 1.7%. The modes nearest Γ also stand for the longer waves that the mesh misses, so their shares, and those of the lowest frequencies, depend on the mesh. The four-phonon rates are sampled at random, so the lifetime and share of a mode that is scattered mostly that way can be far off.", "It would be 31% higher without four-phonon scattering, the same with one isotope of each element, and the same by relaxation times. Tunnelling between modes gives 42% of it, or 0.17 W/(m K), which is left out of the shares of the heat above. Our own correction for the longest sound waves, which phono3py's mesh samples poorly, gives 9% of the conductivity. In grains of 100 nm, whose walls scatter every phonon, it is 0.36 W/(m K), or 92% as much. That includes 0.17 W/(m K) of tunnelling, which was calculated again with the walls' scattering added to the modes' widths. Of the heat in those grains, tunnelling aside, half is carried below 33 cm⁻¹ and nine tenths below 128, and the lowest three branches carry 56%. With tunnelling, the conductivity within such a grain is 0.34 W/(m K) along a, 0.35 along b and 0.41 along c. Tunnelling isn't calculated again for the mean values without four-phonon scattering and with one isotope of each element, but is held at 0.17 W/(m K).", "By the fitted force constants, the lowest optical mode at Γ is 37 cm⁻¹, moving the atoms mostly along b, with 70% of its kinetic energy on Te (69% on Te2) and 23% on Sr (20% on Sr2); and the lowest mode of the waves that double the cell, at q = (0, 0, 1/2), is 28 cm⁻¹, moving the atoms mostly along b, with 87% of its kinetic energy on Te (74% on Te2 and 13% on Te1). Under 40 cm⁻¹ the fit can be off by tens of cm⁻¹, and can hide a weak instability. A mode can be low because its atoms are heavy, so these shares needn't show which atom is held most loosely.", "At 600 K its phonons are strongly damped. Heat then also shifts their frequencies, which is left out, and can change the value by a third or more.", "A separate calculation of its harmonic spectrum, by frozen waves, found no imaginary mode at its own wavevectors."]}, "run_times": {"this_property": ["Drawing of randomly displaced supercells: 2 s on 4 vCPUs (AMD EPYC).", "r²SCAN+rVV10 single point, 104 runs: from 8 s (56 atoms, 4 k-points) to 46 s (70 atoms, 12 k-points) on 16 vCPUs (AMD EPYC), summing to 33 min.", "r²SCAN DFPT permittivity and Born charges with their ground state (14 atoms, 60 k-points, 352-point k-mesh for the density and further k-points of its own for the field's response): 4.0 min on 16 vCPUs (AMD EPYC).", "phono3py and FourPhonon, phonon Boltzmann transport with three-phonon scattering and randomly sampled four-phonon processes, after a fit of force constants to given forces (14 atoms, 567 three-phonon q-points): 4.9 min on 16 vCPUs (AMD EPYC).", "Together these used 11 vCPU-hours."]}}